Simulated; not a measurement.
{"title": "ClF₃ breaking its Cl–F bond, on bare NiSi(010), in the setting Pnma, whose b is the shortest axis", "sort": "an etchant's dissociation", "process": "chemical etching, by neutral molecules or atoms in a vacuum, with no ions, light or solvent", "equation": "the surface + ClF₃(g) → Cl (on 1 Si) + 2 F (each on 1 Si) + F (on 2 Ni)", "notation": "A star marks an atom that is bound to the rest of the solid, a dot a dangling bond, and (g) one molecule or atom in the gas.", "surface": "bare NiSi(010), in the setting Pnma, whose b is the shortest axis.", "molecules": ["ClF₃, chlorine trifluoride"], "series": [{"series": "A molecule breaks one of its bonds on a bare surface (the surface: bare NiSi(010), in the setting Pnma, whose b is the shortest axis)", "what_changes": "the etchant", "here": "ClF₃"}, {"series": "A molecule breaks one of its bonds on a bare surface (the etchant: ClF₃)", "what_changes": "the surface and its site", "here": "bare NiSi(010), in the setting Pnma, whose b is the shortest axis"}], "method": {"slab": "The slab was cut from the bulk crystal, with 5 atomic layers. The lowest 2 are held at the bulk's places. For this record DFT relaxed all but the 32 held atoms of the slab's 80 (Ni₄₀Si₄₀), in a periodic cell of 10.18 by 11.09 Å at 90° (1.13 nm²) that is 22.5 Å high.", "dft": "Plane-wave PAW DFT, with a cutoff of 570 eV (around which the plane waves fade out), a 3×3 mesh of k-points shifted from Γ by 0.5 and 0.5 of a step, Gaussian smearing of 0.2 eV and a dipole correction. Each gas is one molecule in a box, at the same cutoff. Structures were converged on r²SCAN+rVV10's own forces, to 0.03 eV/Å unless a doubt says otherwise, by our optimiser, in which a learned potential only chooses the next point. Each energy is then a single point with a search for lower electronic states, magnetic ones included. The values in rev-vdW-DF2 and RPBE are such single points on r²SCAN+rVV10's structures, and not those methods' own minima or saddles. RPBE has no dispersion term, so can put a state that dispersion binds, as it does a large adsorbed molecule, far too high.", "search": "Paths were searched with the potential PET-MAD (PET-MAD-S 1.6, learned from r²SCAN without spin), with D3(BJ) added. From 16 choices of reacting atoms it relaxed 80 poses with the bonds half made, tried to climb from 12 of them to saddles, and drove the bonds from 10 other starts, and found 10 paths, repeats included. The choices were of these sorts: with only F drawn to Si; with only F drawn to Ni; with F drawn to Ni and Cl to Si; with F drawn to Si and Cl to Ni. One of the lowest paths was then tried in DFT. A lower path, or another reaction altogether, may exist. Any barrier between the gas and the path's start wasn't searched for in DFT. Beside those counts, a second search from 26 new starts, with another learned potential, offered DFT no further path. The lowest product was sought from poses of the whole gas, and then by 610 relaxations in another learned potential, with the fragments set down at random sites or as in like cases' products. DFT relaxed 7 of the forms that those searches gave. The times that are listed leave out those searches' runs on the potentials.", "zero_point_terms": "They are harmonic, from the vibrations of 15 atoms at and around the reacting bonds, with all the others held."}, "known_errors": ["This sort of step hasn't been checked against measurements. Where 17 saddles from the same search were set against experiments, mostly for small molecules on silicon and metals, r²SCAN+rVV10's energy from the gas was off by 0.38 eV on average (70% of their mean size), and too low in 16. In a related check of 14 measured bonds of H, O, Cl and I atoms to metals, r²SCAN+rVV10 overbound by a mean 12% (28% in the four with a halogen), where RPBE erred by 5%.", "In a random 44 steps with a whole barrier, a harder search from another seed moved that by a mean 0.04 eV (3%), and lowered no highest saddle by over 0.05 eV, but in two it found only a barrier 0.3 or 0.5 eV (5 or 48%) higher. Of eight with a partial or stray path, it lowered one by 1.05 eV (75% of those barriers' mean). Of 11 with no barrier, it gave a saddle in one. ", "Energies are electronic ones, extrapolated to no smearing, with no zero-point, thermal or entropy terms and no spin–orbit coupling. They hold for this slab and coverage, and the slab's size wasn't varied for this case."], "doubts": ["Some of these results are doubtful; see the notes after them."], "reacting_bonds": {"mechanism_searched": "One Cl–F bond parts. The halves were drawn towards open atoms of the surface, but are free to end anywhere, or to part further.", "site_and_mechanism": "with F drawn to Si and Cl to Ni", "bonds_to_break": ["F83–Cl81"], "pairs_that_the_search_drew_together": ["Si73–F83", "Ni71–Cl81"]}, "outcome": "No barrier was found along this path. DFT followed it downhill to the reacted state. It starts 0.37 eV below the reactants apart, with the gas's nearest atom 3.4 Å from one of the surface's. The lowest product found with no other bond of the gas parted is ClF₂ (on 1 Ni and 1 Si) + F (on 1 Si). At another site the product's fragments didn't hold, but parted further as DFT relaxed them, for a reaction energy of -13.47 eV in r²SCAN+rVV10.", "values": [{"quantity": "barrier from the path's start to its end", "definition": "No saddle was found, in r²SCAN+rVV10. The other methods didn't test that.", "eV": {"r²SCAN+rVV10": 0.0}}, {"quantity": "reaction energy", "definition": "The energy of the path's end less that of the reactants apart. It's negative where the step releases energy. The product is the minimum in which this path ends, and may not be the lowest.", "eV": {"r²SCAN+rVV10": -12.1, "rev-vdW-DF2": -11.04, "RPBE": -10.25}, "agreement": "The slab's 2 methods with dispersion agree on the sign, and span 1.06 eV, or 9% of r²SCAN+rVV10's value. RPBE, without dispersion, has the same sign as r²SCAN+rVV10.", "zero_point_term_to_add_eV": {"r²SCAN+rVV10": 0.04}}, {"quantity": "reaction energy to the lowest product found, with no further reaction", "definition": "The energy of the same bond's splitting, to the lowest product of a separate search over sites and conformers, which a learned potential proposed and DFT relaxed. No path to that product was calculated. This case's series take this value. In it Cl81 is bonded to F84, F82 and Si79; F83 is bonded to Si77. The path's own product is lower, but has reacted further.", "eV": {"r²SCAN+rVV10": -6.92, "rev-vdW-DF2": -6.38, "RPBE": -5.6}, "agreement": "The slab's 2 methods with dispersion agree on the sign, and span 0.54 eV, or 8% of r²SCAN+rVV10's value. RPBE, without dispersion, has the same sign as r²SCAN+rVV10."}], "states": {"about": "All of these are r²SCAN+rVV10's, unless a key names another method. An atom's number is its place in the cell, and a bonded neighbour is any atom within about 1.3 times the sum of the covalent radii, which at a saddle can be a mere contact. Energies count from the surface before the step, with any arriving gas far away. Bader's charges are left out where their basins were doubtful, and on a slab with covalent bonds between like atoms, where their signs can mislead. Löwdin's are on another scale, and are too positive by the electrons that their orbitals miss, as their mean shows. Where a molecule has no bound empty level, its LUMO is a state of its box. A d band's centre is taken from 10 eV below the Fermi level to 5 eV above. The dipole is the whole cell's, and is positive where its positive end is on top.", "in_order": [{"state": "the surface before the step", "is": "a minimum", "bonded_neighbours_Å": {"Ni71": "Si57 2.19, Si73 2.22, Si63 2.25, Si80 2.33", "Si73": "Ni71 2.22, Ni65 2.34, Ni53 2.36, Ni49 2.36, Si61 2.46"}, "loewdin_charges_e": {"Ni71": 0.52, "Si73": -0.29, "mean of all atoms": 0.12}, "work_function_eV": 4.78, "d_band_centres_from_the_fermi_level_eV": {"Ni71": -2.07}, "dipole_e_Å": 0.1}, {"state": "the arriving gas", "is": "a molecule of ClF₃", "lengths_Å": {"F83–Cl81": 1.61}, "bonded_neighbours_Å": {"Cl81": "F83 1.61, F82 1.71, F84 1.71", "F83": "Cl81 1.61"}, "loewdin_charges_e": {"Cl81": 1.3, "F83": -0.25, "mean of all atoms": 0.07}, "homo_lumo_gap_eV": {"r²SCAN+rVV10": 3.45}}, {"state": "the path's start", "is": "no minimum, but the point from which DFT's free relaxation began, as the potential's search placed it", "energy_eV": -0.37, "lengths_Å": {"F83–Cl81": 1.76, "Si73–F83": 3.51, "Ni71–Cl81": 3.88}}, {"state": "the path's end", "is": "a minimum", "energy_eV": -12.1, "lengths_Å": {"F83–Cl81": 4.95, "Si73–F83": 1.6, "Ni71–Cl81": 4.38}, "bonded_neighbours_Å": {"Ni71": "Si57 2.18, Si63 2.23, Si73 2.26, Si80 2.34", "Si73": "F83 1.60, Ni71 2.26, Ni49 2.39, Ni65 2.40, Ni53 2.41, Si61 2.51", "Cl81": "Si75 2.06", "F83": "Si73 1.60"}, "loewdin_charges_e": {"Ni71": 0.52, "Si73": 0.33, "Cl81": -0.17, "F83": -0.46, "mean of all atoms": 0.12}, "work_function_eV": 5.48, "dipole_e_Å": -0.33, "other_bonds_since_the_reactants": "Ni67–F82, Ni69–F82, Si75–Cl81 and Si79–F84 formed, and Cl81–F82 and Cl81–F84 parted"}]}, "structures": {"about": "Positions in Å of the reacting groups and the atoms that hold them, with the vacuum along +z. The minima and saddles are r²SCAN+rVV10's. The slab is periodic in its plane, so two bonded atoms may be printed a cell apart.", "the path's start": "Ni49 10.18 1.67 11.26; Ni53 12.72 1.10 11.26; Si57 11.05 5.15 10.92; Si61 13.68 3.32 11.17; Si63 8.59 3.33 11.17; Ni65 12.65 4.93 12.52; Ni67 7.56 4.94 12.52; Ni69 15.15 4.19 12.61; Ni71 10.06 4.20 12.64; Si73 11.76 2.77 12.61; Si75 6.68 2.77 12.62; Si79 9.22 0.01 12.62; Si80 9.35 6.43 12.60; Cl81 9.48 3.27 16.37; F82 9.12 4.89 16.83; F83 11.08 3.82 15.90; F84 9.96 1.67 15.84", "the path's end": "Ni49 10.22 1.72 11.23; Ni53 12.75 1.14 11.18; Si57 11.05 5.17 10.89; Si61 13.75 3.38 11.26; Si63 8.53 3.31 11.24; Ni65 12.63 4.99 12.47; Ni67 7.51 4.98 12.59; Ni69 15.18 4.32 12.76; Ni71 10.08 4.20 12.58; Si73 11.80 2.75 12.70; Si75 6.64 2.60 12.71; Si79 9.28 0.11 12.73; Si80 9.35 6.43 12.54; Cl81 6.90 2.02 14.66; F82 6.25 4.94 14.14; F83 12.16 2.16 14.15; F84 9.66 0.63 14.19"}, "notes_on_the_results": {"doubts": ["This five-layer slab takes a (1×2) distortion of up to 0.5 Å, which is calculated and not a measured one, and an adsorbate can change it.", "By the path's end, Cl81–F82 and Cl81–F84 parted too. The search didn't ask for that, and the energies include it."]}, "run_times": ["search for the step's paths with the learned potential PET-MAD and D3(BJ) (84 atoms): 903 s on 16 vCPUs (Intel Xeon).", "starts for a second search with the learned potential PET-MAD and D3(BJ) (84 atoms): 254 s on 8 vCPUs (Intel Xeon).", "searches for saddles and their ends with a learned potential, and not DFT (84 atoms): 20 s on one shared H100.", "r²SCAN+rVV10 relaxation, with the learned potential PET-MAD choosing the steps, 8 runs (80 to 84 atoms): 230 to 3,208 s each on 16 vCPUs (AMD EPYC 9755, Intel Xeon, Intel Xeon 6975P-C, Intel Xeon Platinum 8488C).", "r²SCAN+rVV10 single point, with a search for lower electronic states, 10 runs (80 to 84 atoms): 524 to 1,518 s each on 16 vCPUs (AMD EPYC, AMD EPYC 9755, Intel Xeon 6975P-C, Intel Xeon Platinum 8488C).", "r²SCAN+rVV10 relaxation of a molecule in the DFT code, with the learned potential PET-MAD choosing the steps (4 atoms): 16 s on 8 vCPUs (AMD EPYC).", "r²SCAN+rVV10 single point of a molecule in the DFT code, with a search for lower electronic states (4 atoms): 16 s on 8 vCPUs (AMD EPYC).", "r²SCAN+rVV10 search for saddles and their ends in the DFT code, with the learned potential PET-MAD choosing the steps (84 atoms): 2,373 s on 16 vCPUs (Intel Xeon).", "rev-vdW-DF2 single point, with a search for lower electronic states, 3 runs (80 to 84 atoms): 204 to 542 s each on 16 vCPUs (AMD EPYC, Intel Xeon, Intel Xeon 6975P-C).", "RPBE single point, with a search for lower electronic states, 3 runs (80 to 84 atoms): 381 to 516 s each on 16 vCPUs (AMD EPYC, AMD EPYC 9755, Intel Xeon).", "rev-vdW-DF2 single point of a molecule in the DFT code, with a search for lower electronic states (4 atoms): 15 s on 8 vCPUs (AMD EPYC).", "RPBE single point of a molecule in the DFT code, with a search for lower electronic states (4 atoms): 6 s on 8 vCPUs (AMD EPYC).", "r²SCAN+rVV10 force constants by finite differences in the DFT code, 2 runs (80 to 84 atoms): 2,501 to 4,548 s each on 16 vCPUs (AMD EPYC 9755, Intel Xeon 6975P-C).", "r²SCAN+rVV10 force constants by finite differences in the DFT code (4 atoms): 137 s on 8 vCPUs (Intel Xeon)."]}